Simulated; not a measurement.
{"formula": "MgF2", "space_group": "P4_2/mnm", "property": "the elastic constants, and the bulk, shear and Young's moduli", "method": {"name": "small strains, starting from the crystal as relaxed in revTPSS", "program": "VASP 6.6.1", "run_in": "revTPSS", "as_run": ["VASP strained the relaxed crystal, in revTPSS."], "in_general": "The cell is strained slightly along each independent direction, its atoms are relaxed, and the elastic constants are read from the stresses, in the ground state's own method and magnetic order. The moduli are Hill's means for a dense polycrystal at 0 K. They say how a perfect crystal gives at first, and nothing of when it yields or breaks. Our DFT code, VASP or ABINIT gives the forces and stresses, and our own scripts fit the constants to them. Outside our DFT code they also relax the atoms, and they correct VASP's stress for its cutoff."}, "notes": ["VASP strained the relaxed crystal, in revTPSS."], "values": {"bulk_modulus_in_GPa": 96, "shear_modulus_in_GPa": 51, "Young's_modulus_in_GPa": 131}, "structure": {"cell": {"a": 4.655, "c": 3.067}, "sites": [["Mg", "2a", 0, 0, 0], ["F", "4f", 0.3034, 0.3034, 0]], "relaxed_in": "revTPSS", "starting_structure": "a measured one from the Crystallography Open Database"}, "notes_on_the_results": {"notes": ["Elastic constants in GPa (atoms relaxed under strains of about 1%, x along a and y in the plane of a and b): C₁₁ = 130, C₁₂ = 84.7, C₁₃ = 60.4, C₃₃ = 197, C₄₄ = 53.1, C₆₆ = 93.1.", "A polycrystal, by Hill's mean: bulk modulus 95.9 GPa, shear modulus 51.3 GPa, Young's modulus 131 GPa, Poisson's ratio 0.27."]}, "run_times": {"this_calculation": ["The learned potential PET-OMat, finite-difference Hessian to precondition DFT's relaxation, 4 runs (6 atoms): 10 to 11 s each on 4 vCPUs (AMD EPYC), summing to 41 s.", "VASP, revTPSS relaxation in a fixed cell for the elastic constants, 2 runs (6 atoms, 300 k-points): 2.5 min (4 steps) and 3.1 min (6 steps) on 16 vCPUs (AMD EPYC).", "VASP, revTPSS relaxation in a fixed cell for the elastic constants, 2 runs (6 atoms, 300 k-points, 2 steps): 74 to 85 s each on 4 vCPUs (Intel Xeon).", "Together these used 1.7 vCPU-hours."]}}